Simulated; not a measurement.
{"formula": "Y2Si", "space_group": "C2/m", "property": "altermagnetism and spin splitting", "method": {"name": "r²SCAN", "program": "dft", "known_error": "Its classing of a given order agreed with a second analysis for all 137 antiferromagnets in our tests, so it is as sure as the calculated order and structure."}, "caution": "The crystal's structure or ground state is in some doubt; see the notes after the results.", "structure": {"cell": {"a": 11.248, "b": 4.177, "c": 8.12, "beta": 125.82}, "sites": [["Y", "4i", 0.0803, 0, 0.3566], ["Y", "4i", 0.3256, 0, 0.9255], ["Si", "4i", 0.3746, 0, 0.3444]], "relaxed_in": "r²SCAN", "starting_structure": "a calculated one from the Alexandria database"}, "values": {"is_altermagnet": false, "largest_spin_moment_within_a_sphere_μB": 0.16}, "ground_state": {"method": "r²SCAN", "program": "dft", "energy_above_hull_meV_per_atom": 100, "magnetic_order": "antiferromagnetic"}, "notes_on_the_results": {"notes": ["In the calculated order, spins are opposed in all of the Y1–Y1 pairs at 3.69 Å and in all at 3.74 Å. An element's sites are numbered as they come in the structure. The real crystal's pattern can be another.", "It isn't an altermagnet, since an inversion takes one spin's atoms to the other's, which makes the two spins' bands the same at every k-point. None of the orders that were searched is one.", "The remaining notes are on the crystal's structure and ground state.", "Only some starts reach its moments, and DFT often gives such a metal moments that the real one lacks, so this one's may not be real."]}}